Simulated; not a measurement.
{"formula": "Bi3ScS6", "space_group": "P2_1/m", "property": "spin–orbit splittings at the band edges", "method": {"name": "r²SCAN with spin–orbit coupling", "program": "dft", "known_error": "In our tests on 11 semiconductors with no atom heavier than tellurium, r²SCAN's split-off energies were typically 5% under the measured ones (in Carrier and Wei, arXiv:cond-mat/0403409), while its gaps are usually too narrow, and its spin splittings have had only one test against measurement (Sakano et al., arXiv:1205.3005)."}, "notes": ["The bands, and so the gap, were made self-consistent with spin–orbit coupling, with no atom moved.", "The crystal has an inversion, which with time reversal keeps every level twofold, so no band's spins are split.", "Coordinates of k are in the reciprocal axes of the conventional cell.", "The remaining notes are on the crystal's structure and ground state.", "Without spin–orbit coupling, the gap in r²SCAN+rVV10 of a compound of Pb, Bi or Po can be far wider than the real one, as it is in PbTe and Bi₂Te₃.", "With spin–orbit coupling a gap in r²SCAN+rVV10 is usually too narrow, so it needn't be nearer the real one than the gap without."], "values": {"r²SCAN_gap_without_the_coupling_eV": 1.2, "r²SCAN_gap_with_the_coupling_eV": 0.77, "valence_top_at": "zone-boundary point k = (0.5, 0, 0)", "conduction_bottom_at": "zone-boundary point k = (0, 0, 0.5)", "valence_spin_splitting_meV": 0, "valence_spin_splitting_coefficient_α_eV_Å": 0, "conduction_spin_splitting_meV": 0, "conduction_spin_splitting_coefficient_α_eV_Å": 0}, "structure": {"cell": {"a": 11.272, "b": 3.857, "c": 11.419, "beta": 103.52}, "sites": [["Bi", "2e", 0.088, 0.25, 0.1649], ["Bi", "2e", 0.3464, 0.25, 0.9143], ["Bi", "2e", 0.8039, 0.25, 0.5087], ["Sc", "2e", 0.4669, 0.25, 0.3221], ["S", "2e", 0.0372, 0.25, 0.3814], ["S", "2e", 0.0751, 0.25, 0.8961], ["S", "2e", 0.4037, 0.25, 0.5437], ["S", "2e", 0.5658, 0.25, 0.8749], ["S", "2e", 0.6855, 0.25, 0.2462], ["S", "2e", 0.7151, 0.25, 0.7014]], "relaxed_in": "r²SCAN+rVV10", "starting_structure": "a calculated one from the Alexandria database"}, "ground_state": {"method": "r²SCAN+rVV10", "program": "dft", "energy_above_hull_meV_per_atom": 84, "magnetic_order": "none"}, "notes_on_the_results": {"notes": ["Without the coupling, neither edge is a threefold level that lies clear of the other bands, so no split-off energy is given."]}, "run_times": {"this_property": ["r²SCAN single point (20 atoms, 20 k-points): 15 s on 4 vCPUs (AMD EPYC).", "r²SCAN single point (20 atoms, 90 k-points): 12 s on 16 vCPUs (AMD EPYC).", "r²SCAN single point with band energies, 2 runs (20 atoms, 20 k-points): 16 s (bands at 33 k-points) and 17 s (bands at 73 k-points) on 16 vCPUs.", "r²SCAN+SOC single point with band energies (20 atoms, 20 k-points, with a search for the band edges over many further k-points): 26 s on 16 vCPUs (AMD EPYC).", "Together these used 20 vCPU-minutes."]}}